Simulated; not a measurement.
{"subject": "A step of wet etching: the Si–F bond of Si(OH)₂F–F, attacked in water by water, helped by HF, with 3 further water molecules", "context": "The molecule can be a dissolved product of etching. The etchant is met in dilute HF. Clusters and etchants are crossed systematically, so this needn't be a workable etch, and one step's rate isn't a film's etch rate.", "cluster_smiles": "O[Si:1](O)(F)[F:2]", "etchant_smiles": "[OH2:3].F", "numbered_atoms": "1 is the centre, 2 leaves it, and 3 or an atom like it attacks. Protons on N, O, S and halogens are free to move, so the names are of the starting forms.", "total_charge": 0, "method": {"search": "A learned potential (OrbMol-v2), with a correction for the solvent that we fitted to DFT, searched at random for the complexes, intermediates and saddles, with protons passing directly or by way of the other molecules. It kept only paths on which the named etchant breaks the named bond, though a water may bind the centre too, and which leave the cluster's other bonds whole. So an attack by another of the molecules, on another bond or on a capping group may be faster. Most of that search ran on a quicker network that we taught to copy the potential, which then refined the lowest. All structures are closed shells, so no path by way of radicals, or of the solid's own electrons and holes, was searched.", "structures_and_vibrations": "B3LYP-D4 in PySCF, in a C-PCM continuum of water with SMD's radii (but at least 2 Å for metals), then converged the lowest candidates, followed each saddle downhill to both its ends by relaxations in short steps, and gave the vibrations, by differences of its forces. Its basis is def2-SVP on H to F, and def2-TZVP on heavier atoms without the main groups' f functions, with diffuse functions on N, chalcogens and halogens. Every structure, vibration and energy here is from DFT or beyond. ", "energies": "Final energies are single points by PySCF, in the def2-TZVPD basis with density fitting, in SMD's continuum of water at 25 °C, with SMD18's radii for Br and I and at least 2 Å for each metal. Elements past Kr have def2's scalar-relativistic core potentials, and there is no other relativity, no spin–orbit coupling and no counterpoise correction. The second continuum is C-PCM, with 1.2 times the van der Waals radii (1.32 Å for H, and at least 2.4 Å for metals) and no surface tensions. The values in a vacuum are on the same structures. There most ions with two or more negative charges don't bind their last electrons, which only the basis holds in. CCSD(T) is a composite estimate of its basis limit in a vacuum, with ωB97M-V's solvation energy added: Hartree–Fock in quadruple zeta, MP2's correlation extrapolated from triple and quadruple zeta (both by PySCF), and Psi4's DLPNO-CCSD(T) less its local MP2 in triple zeta, with its normal cut-offs, but for a tight one on pairs and looser ones on triples. The bases are jun-cc-pV(n+d)Z for H, B to F and Al to Cl, cc-pwCVnZ for the d block, and aug-cc-pwCVnZ less its highest diffuse shell for the heavier p block, with core potentials from Cu on. The d block's outer cores and the heavier p block's d shells are correlated, and other cores are frozen. On 14 small reactions of ours, the local approximation was 0.014 eV (0.6% of their mean size) from canonical CCSD(T) on average, and at most 0.04 eV (3%), and bound every complex a little too weakly.", "charges_and_bond_orders": "Charges, Wiberg's bond orders (both in intrinsic atomic orbitals) and frontier levels are ωB97M-V's in SMD. Atoms are numbered by their lines in that point's own structure, and angles are in degrees.", "free_energies": "A free energy adds to each method's energy the zero-point and thermal terms of a rigid rotor and harmonic oscillator, with Grimme's free-rotor entropy for soft modes, at 1 mol/L. Each state is the lowest arrangement that was found for it, with no symmetry number or entropy of conformers, so values are for one bond. Changes of conformer and of hydrogen bonds, the moves of protons away from an intermediate's centre or within the reactants' and products' complexes, and a metal's uptake of water are all taken to be fast.", "barriers_and_rates": "The barrier is the largest rise in free energy along the path, from the separate reactants, their complex, or any intermediate that is reached before that rise's top. B3LYP-D4, with estimated thermal terms, judges which minima off the path are so reached. But where such a minimum seemed deep enough to raise the barrier, and its way in lay within about 30 kJ/mol of that top, ωB97M-V at 25 °C settles it for all methods. Every method's barrier is along the path that is lowest by ωB97M-V, which needn't be its own lowest. Rates are Eyring's, with no tunnelling or recrossing. The continuum is that of pure water at 25 °C at every temperature, which is a rough stand-in for a hot or concentrated bath, and its own entropy is counted in the energy. Bringing molecules together costs a gas's entropy here, so a barrier from the separate reactants probably grows too fast with temperature, by roughly 15 kJ/mol in 100 K, and these rates give no reliable activation energy."}, "known_errors": "These calculations missed their check against measurements, in every method. On 31 measured rates of molecules in water, ωB97M-V's barriers are 13 kJ/mol (17%) off on average, which is over a hundredfold in rate. It orders 49 of 53 clearly different pairs of molecules' rates rightly, but its differences are about as far off as the measured ones are large. Against 19 etch rates of Si, Ge and their compounds, each taken as one site's barrier, it's 27 kJ/mol (30%) off, and orders only 16 of 21 clear pairs rightly, so it doesn't predict selectivities. Its 22 activation energies are 30 kJ/mol (51%) too low on average. No molecule tested an oxidation, fluoride's attack on Si, or any bond of Si or Ge but Si–O, and nothing tested HfO₂, ZrO₂, a low-k film or any III–V compound but AlN. Water's own path also runs in such a bath, so a barrier above water's doesn't mean that this etchant slows the step. In our own tests, three new searches in place of the one, with an earlier and less thorough way of following them up, moved 102 barriers by 4 kJ/mol (6%) on average, 13 of them by over 10, and by at most 26. Converging and vibrating the structures again in a triple-zeta basis on every atom moved 21 smaller cases' barriers by 1.2 kJ/mol (1.4%) on average, and by at most 4. The forces leave out the grid's response. Adding it, on a finer grid, moved 34 structures' free energies by 0.3 kJ/mol on average (0.4% of a typical barrier), and by at most 3.", "separate_reactants": {"about": "The zero of every level is the cluster alone at 1 mol/L, and the etchant together with its waters at 1 mol/L, each in the continuum.", "cluster": {"centre": "Si2", "centre's_charge": 2.09, "centre's_neighbours": [{"atoms": "Si2–F5", "group": "F, which leaves", "length_ang": 1.599, "bond_order": 0.64, "charge": -0.58, "hydrogen_bonds_accepted": 0}, {"atoms": "Si2–O1", "group": "OH", "length_ang": 1.606, "bond_order": 0.8, "charge": -0.91, "hydrogen_bonds_accepted": 0, "angle_from_the_leaving_atom": 112}, {"atoms": "Si2–O3", "group": "OH", "length_ang": 1.606, "bond_order": 0.8, "charge": -0.91, "hydrogen_bonds_accepted": 0, "angle_from_the_leaving_atom": 112}, {"atoms": "Si2–F4", "group": "F", "length_ang": 1.599, "bond_order": 0.64, "charge": -0.58, "hydrogen_bonds_accepted": 0, "angle_from_the_leaving_atom": 104}], "highest_filled_eV": -12.436, "lowest_empty_eV": 0.574}, "etchant_with_its_waters": {"molecules": "HF + 4 H₂O", "highest_filled_eV": -11.544, "imaginary_modes_counted_as_real_per_cm": ["13i"]}}, "mechanism": "associative: the centre takes a new group, and the bond breaks afterwards", "lowest_path_found": [{"point": "the reactants' complex", "molecules": "SiH₂O₂F₂ + HF + 4 H₂O", "free_energy_at_25_C_kJ_per_mol": {"ωB97M-V": 15.3, "PBE0-D3(BJ)": 8.9, "r²SCAN-D4": 7.4, "LC-ωPBE-D3(BJ)": 15.3, "CCSD(T)": 18.0, "ωB97M-V in C-PCM": 17.1}, "energy_without_thermal_terms_by_ωB97M-V_kJ_per_mol": -42.4, "centre": "Si2", "centre's_charge": 2.06, "centre's_neighbours": [{"atoms": "Si2–F5", "group": "F, which leaves", "length_ang": 1.603, "bond_order": 0.63, "charge": -0.58, "hydrogen_bonds_accepted": 0}, {"atoms": "Si2–O1", "group": "OH", "length_ang": 1.606, "bond_order": 0.8, "charge": -0.92, "hydrogen_bonds_accepted": 1, "angle_from_the_leaving_atom": 106}, {"atoms": "Si2–O3", "group": "OH", "length_ang": 1.603, "bond_order": 0.82, "charge": -0.93, "hydrogen_bonds_accepted": 0, "angle_from_the_leaving_atom": 112}, {"atoms": "Si2–F4", "group": "F", "length_ang": 1.601, "bond_order": 0.63, "charge": -0.58, "hydrogen_bonds_accepted": 0, "angle_from_the_leaving_atom": 105}]}, {"point": "saddle 1", "what": "Between the two ends of its descents, Si2–O8 forms and H15 moves from O6 to F7.", "unstable_mode_per_cm": "55i", "that_mode_mostly_changes": ["Si2–O8"], "free_energy_at_25_C_kJ_per_mol": {"ωB97M-V": 32.9, "PBE0-D3(BJ)": 37.5, "r²SCAN-D4": 30.1, "LC-ωPBE-D3(BJ)": 39.1, "CCSD(T)": 37.4, "ωB97M-V in C-PCM": 38.5}, "energy_without_thermal_terms_by_ωB97M-V_kJ_per_mol": -27.5, "centre": "Si2", "centre's_charge": 2.03, "centre's_neighbours": [{"atoms": "Si2–F5", "group": "F, which leaves", "length_ang": 1.619, "bond_order": 0.59, "charge": -0.61, "hydrogen_bonds_accepted": 0}, {"atoms": "Si2–O1", "group": "OH", "length_ang": 1.625, "bond_order": 0.77, "charge": -0.91, "hydrogen_bonds_accepted": 0, "angle_from_the_leaving_atom": 100}, {"atoms": "Si2–O3", "group": "OH", "length_ang": 1.61, "bond_order": 0.8, "charge": -0.92, "hydrogen_bonds_accepted": 0, "angle_from_the_leaving_atom": 101}, {"atoms": "Si2–F4", "group": "F", "length_ang": 1.607, "bond_order": 0.62, "charge": -0.59, "hydrogen_bonds_accepted": 0, "angle_from_the_leaving_atom": 100}, {"atoms": "Si2–O8", "group": "OH₂", "length_ang": 2.52, "bond_order": 0.14, "charge": -0.79, "hydrogen_bonds_accepted": 0, "angle_from_the_leaving_atom": 174}], "other_changing_bonds": [{"atoms": "O6–H15", "length_ang": 1.291, "bond_order": 0.35}, {"atoms": "F7–H15", "length_ang": 1.076, "bond_order": 0.47}]}, {"point": "intermediate 1", "what": "an adduct", "molecules": "SiH₄O₃F₂ + HF + 3 H₂O", "free_energy_at_25_C_kJ_per_mol": {"ωB97M-V": 25.0, "PBE0-D3(BJ)": 26.0, "r²SCAN-D4": 20.2, "LC-ωPBE-D3(BJ)": 25.5, "CCSD(T)": 31.3, "ωB97M-V in C-PCM": 31.0}, "energy_without_thermal_terms_by_ωB97M-V_kJ_per_mol": -44.3, "centre": "Si2", "centre's_charge": 1.99, "centre's_neighbours": [{"atoms": "Si2–F5", "group": "F, which leaves", "length_ang": 1.689, "bond_order": 0.53, "charge": -0.64, "hydrogen_bonds_accepted": 0}, {"atoms": "Si2–O1", "group": "OH", "length_ang": 1.654, "bond_order": 0.73, "charge": -0.92, "hydrogen_bonds_accepted": 0, "angle_from_the_leaving_atom": 94}, {"atoms": "Si2–O3", "group": "OH", "length_ang": 1.668, "bond_order": 0.69, "charge": -0.88, "hydrogen_bonds_accepted": 1, "angle_from_the_leaving_atom": 93}, {"atoms": "Si2–F4", "group": "F", "length_ang": 1.633, "bond_order": 0.59, "charge": -0.6, "hydrogen_bonds_accepted": 0, "angle_from_the_leaving_atom": 91}, {"atoms": "Si2–O8", "group": "OH₂", "length_ang": 1.85, "bond_order": 0.42, "charge": -0.72, "hydrogen_bonds_accepted": 0, "angle_from_the_leaving_atom": 177}]}, {"point": "saddle 2", "what": "Between the two ends of its descents, Si2–F5 breaks, H13 moves from O6 to F5, H15 moves from F7 to O6, H16 moves from O1 to O10 and H21 moves from O10 to F7.", "unstable_mode_per_cm": "209i", "that_mode_mostly_changes": ["Si2–F5", "F5–H13", "O6–H13"], "free_energy_at_25_C_kJ_per_mol": {"ωB97M-V": 57.2, "PBE0-D3(BJ)": 57.2, "r²SCAN-D4": 47.5, "LC-ωPBE-D3(BJ)": 56.0, "CCSD(T)": 70.7, "ωB97M-V in C-PCM": 70.5}, "energy_without_thermal_terms_by_ωB97M-V_kJ_per_mol": 3.7, "centre": "Si2", "centre's_charge": 1.96, "centre's_neighbours": [{"atoms": "Si2–F5", "group": "F, which leaves", "length_ang": 2.173, "bond_order": 0.21, "charge": -0.61, "hydrogen_bonds_accepted": 1}, {"atoms": "Si2–O1", "group": "OH", "length_ang": 1.645, "bond_order": 0.72, "charge": -0.9, "hydrogen_bonds_accepted": 1, "angle_from_the_leaving_atom": 85}, {"atoms": "Si2–O3", "group": "OH", "length_ang": 1.645, "bond_order": 0.74, "charge": -0.91, "hydrogen_bonds_accepted": 0, "angle_from_the_leaving_atom": 83}, {"atoms": "Si2–F4", "group": "F", "length_ang": 1.641, "bond_order": 0.56, "charge": -0.63, "hydrogen_bonds_accepted": 0, "angle_from_the_leaving_atom": 178}, {"atoms": "Si2–O8", "group": "OH", "length_ang": 1.643, "bond_order": 0.75, "charge": -0.92, "hydrogen_bonds_accepted": 0, "angle_from_the_leaving_atom": 82}], "other_changing_bonds": [{"atoms": "F5–H13", "length_ang": 1.245, "bond_order": 0.32}, {"atoms": "O6–H13", "length_ang": 1.119, "bond_order": 0.51}, {"atoms": "F7–H21", "length_ang": 1.077, "bond_order": 0.47}, {"atoms": "O10–H21", "length_ang": 1.291, "bond_order": 0.35}]}, {"point": "the products' complex", "molecules": "SiH₃O₃F + 2 HF + 3 H₂O", "free_energy_at_25_C_kJ_per_mol": {"ωB97M-V": 33.4, "PBE0-D3(BJ)": 25.2, "r²SCAN-D4": 24.7, "LC-ωPBE-D3(BJ)": 30.0, "CCSD(T)": 39.5, "ωB97M-V in C-PCM": 37.1}, "energy_without_thermal_terms_by_ωB97M-V_kJ_per_mol": -20.1, "centre": "Si2", "centre's_charge": 2.01, "centre's_neighbours": [{"atoms": "Si2–F5", "group": "FH, which leaves", "length_ang": 3.693, "bond_order": 0, "charge": -0.58, "hydrogen_bonds_accepted": 1}, {"atoms": "Si2–O1", "group": "OH", "length_ang": 1.626, "bond_order": 0.75, "charge": -0.9, "hydrogen_bonds_accepted": 1}, {"atoms": "Si2–O3", "group": "OH", "length_ang": 1.626, "bond_order": 0.76, "charge": -0.92, "hydrogen_bonds_accepted": 0}, {"atoms": "Si2–F4", "group": "F", "length_ang": 1.605, "bond_order": 0.62, "charge": -0.59, "hydrogen_bonds_accepted": 0}, {"atoms": "Si2–O8", "group": "OH", "length_ang": 1.616, "bond_order": 0.8, "charge": -0.93, "hydrogen_bonds_accepted": 0}]}], "barrier": {"at_25_C_kJ_per_mol": {"ωB97M-V": 57.2, "PBE0-D3(BJ)": 57.2, "r²SCAN-D4": 50.2, "LC-ωPBE-D3(BJ)": 56.0, "CCSD(T)": 70.7, "ωB97M-V in C-PCM": 70.5}, "range_over_the_methods_kJ_per_mol": 20.5, "that_range_as_percent_of_ωB97M-V's_barrier": 36, "by_ωB97M-V_it_runs": "from the separate reactants to saddle 2", "its_parts_by_ωB97M-V_kJ_per_mol": {"energy_in_a_vacuum": 45.2, "the_continuum": -41.4, "zero_point_energy": 1.3, "thermal_enthalpy": -1.7, "minus_T_times_entropy": 53.9}, "the_same_rise_by_the_structures'_B3LYP-D4_kJ_per_mol": 50.8}, "rates": [{"celsius": 25, "barrier_by_ωB97M-V_kJ_per_mol": 57.2, "log10_of_the_rate_per_second_with_1_mol_per_L_of_etchant": {"ωB97M-V": 2.8, "PBE0-D3(BJ)": 2.8, "r²SCAN-D4": 4.0, "LC-ωPBE-D3(BJ)": 3.0, "CCSD(T)": 0.4, "ωB97M-V in C-PCM": 0.4}, "log10_of_the_dilute_rate_constant_from_the_separate_reactants_by_ωB97M-V_L_per_mol_s": 2.8}, {"celsius": 80, "barrier_by_ωB97M-V_kJ_per_mol": 67.9, "log10_of_the_rate_per_second_with_1_mol_per_L_of_etchant": {"ωB97M-V": 2.8, "PBE0-D3(BJ)": 2.8, "r²SCAN-D4": 4.3, "LC-ωPBE-D3(BJ)": 3.0, "CCSD(T)": 0.8, "ωB97M-V in C-PCM": 0.9}}], "another_path": {"mechanism": "associative: the centre takes a new group, and the bond breaks afterwards", "points": ["the reactants' complex", "saddle 1", "intermediate 1", {"point": "saddle 3", "what": "Between the two ends of its descents, H21 moves from O10 to O6.", "unstable_mode_per_cm": "489i", "that_mode_mostly_changes": ["O6–H21", "O10–H21"], "free_energy_at_25_C_kJ_per_mol": {"ωB97M-V": 42.8, "PBE0-D3(BJ)": 39.9, "r²SCAN-D4": 33.4, "LC-ωPBE-D3(BJ)": 41.2, "CCSD(T)": 49.6, "ωB97M-V in C-PCM": 45.8}, "energy_without_thermal_terms_by_ωB97M-V_kJ_per_mol": -20.7, "centre": "Si2", "centre's_charge": 1.99, "centre's_neighbours": [{"atoms": "Si2–F5", "group": "F, which leaves", "length_ang": 1.636, "bond_order": 0.59, "charge": -0.6, "hydrogen_bonds_accepted": 0}, {"atoms": "Si2–O1", "group": "OH", "length_ang": 1.686, "bond_order": 0.65, "charge": -0.84, "hydrogen_bonds_accepted": 1, "angle_from_the_leaving_atom": 120}, {"atoms": "Si2–O3", "group": "OH", "length_ang": 1.666, "bond_order": 0.7, "charge": -0.88, "hydrogen_bonds_accepted": 1, "angle_from_the_leaving_atom": 116}, {"atoms": "Si2–F4", "group": "F", "length_ang": 1.697, "bond_order": 0.52, "charge": -0.64, "hydrogen_bonds_accepted": 0, "angle_from_the_leaving_atom": 90}, {"atoms": "Si2–O10", "group": "OH₂", "length_ang": 1.788, "bond_order": 0.49, "charge": -0.78, "hydrogen_bonds_accepted": 0, "angle_from_the_leaving_atom": 89}], "other_changing_bonds": [{"atoms": "O6–H21", "length_ang": 1.215, "bond_order": 0.41}, {"atoms": "O10–H21", "length_ang": 1.198, "bond_order": 0.42}], "other_imaginary_modes_counted_as_real_per_cm": ["28i"]}, {"point": "intermediate 2", "what": "an adduct", "molecules": "SiH₃O₃F₂⁻ + HF + H₃O⁺ + 2 H₂O", "free_energy_at_25_C_kJ_per_mol": {"ωB97M-V": 34.8, "PBE0-D3(BJ)": 32.1, "r²SCAN-D4": 23.6, "LC-ωPBE-D3(BJ)": 33.1, "CCSD(T)": 45.0, "ωB97M-V in C-PCM": 46.2}, "energy_without_thermal_terms_by_ωB97M-V_kJ_per_mol": -37.0, "centre": "Si2", "centre's_charge": 1.96, "centre's_neighbours": [{"atoms": "Si2–F5", "group": "F, which leaves", "length_ang": 1.722, "bond_order": 0.49, "charge": -0.66, "hydrogen_bonds_accepted": 0}, {"atoms": "Si2–O1", "group": "OH", "length_ang": 1.695, "bond_order": 0.64, "charge": -0.85, "hydrogen_bonds_accepted": 1, "angle_from_the_leaving_atom": 90}, {"atoms": "Si2–O3", "group": "OH", "length_ang": 1.666, "bond_order": 0.72, "charge": -0.92, "hydrogen_bonds_accepted": 0, "angle_from_the_leaving_atom": 92}, {"atoms": "Si2–F4", "group": "F", "length_ang": 1.708, "bond_order": 0.47, "charge": -0.63, "hydrogen_bonds_accepted": 1, "angle_from_the_leaving_atom": 179}, {"atoms": "Si2–O8", "group": "OH", "length_ang": 1.685, "bond_order": 0.66, "charge": -0.87, "hydrogen_bonds_accepted": 1, "angle_from_the_leaving_atom": 91}]}, {"point": "saddle 4", "what": "Between the two ends of its descents, Si2–F5 breaks.", "unstable_mode_per_cm": "122i", "that_mode_mostly_changes": ["Si2–F5"], "free_energy_at_25_C_kJ_per_mol": {"ωB97M-V": 58.5, "PBE0-D3(BJ)": 56.8, "r²SCAN-D4": 50.0, "LC-ωPBE-D3(BJ)": 58.7, "CCSD(T)": 72.1, "ωB97M-V in C-PCM": 69.6}, "energy_without_thermal_terms_by_ωB97M-V_kJ_per_mol": -8.2, "centre": "Si2", "centre's_charge": 1.98, "centre's_neighbours": [{"atoms": "Si2–F5", "group": "F, which leaves", "length_ang": 2.324, "bond_order": 0.17, "charge": -0.64, "hydrogen_bonds_accepted": 1}, {"atoms": "Si2–O1", "group": "OH", "length_ang": 1.654, "bond_order": 0.7, "charge": -0.87, "hydrogen_bonds_accepted": 1, "angle_from_the_leaving_atom": 81}, {"atoms": "Si2–O3", "group": "OH", "length_ang": 1.629, "bond_order": 0.77, "charge": -0.91, "hydrogen_bonds_accepted": 0, "angle_from_the_leaving_atom": 80}, {"atoms": "Si2–F4", "group": "F", "length_ang": 1.621, "bond_order": 0.59, "charge": -0.61, "hydrogen_bonds_accepted": 0, "angle_from_the_leaving_atom": 179}, {"atoms": "Si2–O8", "group": "OH", "length_ang": 1.644, "bond_order": 0.72, "charge": -0.89, "hydrogen_bonds_accepted": 1, "angle_from_the_leaving_atom": 82}]}, "the products' complex"], "barrier_at_25_C_kJ_per_mol": {"ωB97M-V": 58.5, "PBE0-D3(BJ)": 56.8, "r²SCAN-D4": 52.8, "LC-ωPBE-D3(BJ)": 58.7, "CCSD(T)": 72.1, "ωB97M-V in C-PCM": 69.6}}, "other_minima": [{"point": "intermediate 3", "what": "an adduct", "molecules": "SiH₂O₂F₃⁻ + H₃O⁺ + 3 H₂O", "free_energy_at_25_C_kJ_per_mol": {"ωB97M-V": 4.5, "PBE0-D3(BJ)": 4.9, "r²SCAN-D4": -2.8, "LC-ωPBE-D3(BJ)": 7.0, "CCSD(T)": 10.1, "ωB97M-V in C-PCM": 12.7}, "energy_without_thermal_terms_by_ωB97M-V_kJ_per_mol": -71.0, "centre": "Si2", "centre's_charge": 2.01, "centre's_neighbours": [{"atoms": "Si2–F5", "group": "F, which leaves", "length_ang": 1.704, "bond_order": 0.48, "charge": -0.62, "hydrogen_bonds_accepted": 1}, {"atoms": "Si2–O1", "group": "OH", "length_ang": 1.675, "bond_order": 0.68, "charge": -0.88, "hydrogen_bonds_accepted": 1, "angle_from_the_leaving_atom": 89}, {"atoms": "Si2–O3", "group": "OH", "length_ang": 1.675, "bond_order": 0.68, "charge": -0.88, "hydrogen_bonds_accepted": 1, "angle_from_the_leaving_atom": 89}, {"atoms": "Si2–F4", "group": "F", "length_ang": 1.639, "bond_order": 0.59, "charge": -0.6, "hydrogen_bonds_accepted": 0, "angle_from_the_leaving_atom": 89}, {"atoms": "Si2–F7", "group": "F", "length_ang": 1.707, "bond_order": 0.51, "charge": -0.65, "hydrogen_bonds_accepted": 0, "angle_from_the_leaving_atom": 179}]}], "ways_into_side_wells": [{"from": "the reactants' complex", "to": "intermediate 3", "point": "saddle 5", "what": "Between the two ends of its descents, Si2–F7 forms.", "unstable_mode_per_cm": "138i", "that_mode_mostly_changes": ["Si2–F7"], "free_energy_at_25_C_kJ_per_mol": {"ωB97M-V": 37.7, "PBE0-D3(BJ)": 40.4, "r²SCAN-D4": 30.3, "LC-ωPBE-D3(BJ)": 42.6, "CCSD(T)": 46.2, "ωB97M-V in C-PCM": 45.8}, "energy_without_thermal_terms_by_ωB97M-V_kJ_per_mol": -26.9, "centre": "Si2", "centre's_charge": 2.03, "centre's_neighbours": [{"atoms": "Si2–F5", "group": "F, which leaves", "length_ang": 1.607, "bond_order": 0.62, "charge": -0.58, "hydrogen_bonds_accepted": 0}, {"atoms": "Si2–O1", "group": "OH", "length_ang": 1.626, "bond_order": 0.78, "charge": -0.91, "hydrogen_bonds_accepted": 0, "angle_from_the_leaving_atom": 117}, {"atoms": "Si2–O3", "group": "OH", "length_ang": 1.621, "bond_order": 0.77, "charge": -0.91, "hydrogen_bonds_accepted": 1, "angle_from_the_leaving_atom": 113}, {"atoms": "Si2–F4", "group": "F", "length_ang": 1.625, "bond_order": 0.59, "charge": -0.61, "hydrogen_bonds_accepted": 0, "angle_from_the_leaving_atom": 98}, {"atoms": "Si2–F7", "group": "F", "length_ang": 2.341, "bond_order": 0.17, "charge": -0.65, "hydrogen_bonds_accepted": 1, "angle_from_the_leaving_atom": 79}]}], "net_reaction": {"about": "That bond's reaction with the neutral reagent, between separate molecules in the continuum with no explicit water, each at 1 mol/L but for water, which is pure. Against eight measured equilibria, ωB97M-V's net reactions are 28 kJ/mol (109%) too favourable for the four in which HF replaces a borate's OH, and 6 (47%) off on average for the rest. Against the NBS tables (Wagman et al., J. Phys. Chem. Ref. Data 11, Suppl. 2, 1982), ωB97M-V in SMD hydrates a lone HF 14 kJ/mol (43%) too weakly, and a water 4 kJ/mol (16%) too strongly, which by itself makes the side with HF too high.", "smiles": "O + O[Si](O)(F)F >> F + O[Si](O)(O)F", "free_energy_at_25_C_kJ_per_mol": {"ωB97M-V": 28.8, "PBE0-D3(BJ)": 27.6, "r²SCAN-D4": 31.4, "LC-ωPBE-D3(BJ)": 27.3, "CCSD(T)": 30.2, "ωB97M-V in C-PCM": 26.2}, "energy_without_thermal_terms_by_ωB97M-V_kJ_per_mol": 37.9}, "starts_in_the_search": 9219, "series": ["Si–F, with OH or F on the centre, in which what changes is the number of F groups on the centre", "Si(OH)₂F–F with each etchant"], "structures_ang": {"the separate cluster": ["O 0.055 1.149 -0.983", "Si -0.096 0.006 0.135", "O 0.892 -1.186 -0.295", "F 0.244 0.556 1.598", "F -1.608 -0.497 0.266", "H -0.466 1.967 -0.954", "H 0.980 -1.995 0.233"], "the reactants' complex": ["O 0.282 0.047 1.796", "Si 1.809 -0.299 1.444", "O 2.364 0.154 0.010", "F 2.809 0.347 2.515", "F 1.953 -1.881 1.657", "O 1.162 -0.629 -2.238", "F -1.890 1.895 -1.183", "O -0.722 2.349 1.196", "O -1.787 -1.553 0.812", "O -1.507 -0.410 -1.600", "H -0.114 0.960 1.582", "H 1.920 -0.131 -0.837", "H 1.391 -0.069 -2.999", "H 1.433 -1.526 -2.494", "H -1.718 0.859 -1.376", "H -1.397 2.636 1.831", "H -1.197 2.241 0.337", "H -1.547 -2.491 0.858", "H -1.064 -1.079 1.278", "H -0.559 -0.525 -1.853", "H -1.621 -0.896 -0.735"], "saddle 1": ["O -2.146 -2.449 -0.794", "Si -1.978 -0.908 -1.283", "O -0.661 -0.395 -2.055", "F -2.627 0.178 -0.293", "F -3.060 -0.887 -2.487", "O 1.562 2.277 0.176", "F 1.786 0.444 -1.305", "O -0.501 -1.022 0.755", "O -0.377 1.559 1.872", "O 2.090 -1.833 0.196", "H -1.645 -2.672 0.007", "H 0.190 -0.163 -1.625", "H 1.297 3.080 -0.302", "H 0.825 2.076 0.820", "H 1.683 1.288 -0.645", "H -0.438 -0.144 1.187", "H 0.427 -1.331 0.635", "H -0.151 1.643 2.813", "H -1.219 2.032 1.769", "H 2.209 -1.035 -0.358", "H 2.734 -1.739 0.915"], "intermediate 1": ["O -1.326 -2.450 -0.766", "Si -1.689 -0.841 -0.643", "O -0.811 0.325 -1.452", "F -2.757 -0.304 0.469", "F -2.892 -0.896 -1.827", "O 0.972 2.030 -0.365", "F 3.067 0.889 -0.405", "O -0.439 -0.791 0.721", "O -0.188 1.494 2.089", "O 1.991 -1.529 0.208", "H -1.806 -2.917 -1.465", "H -1.196 0.613 -2.294", "H 0.330 1.434 -0.835", "H 0.646 2.019 0.564", "H 2.154 1.410 -0.386", "H -0.377 0.044 1.264", "H 0.509 -1.094 0.506", "H 0.319 1.442 2.915", "H -1.015 1.949 2.320", "H 2.034 -2.114 -0.564", "H 2.475 -0.713 -0.055"], "saddle 2": ["O -1.151 0.509 0.661", "Si -0.628 -0.639 1.716", "O 0.981 -0.694 2.056", "F -1.062 0.140 3.094", "F -0.033 -1.723 -0.071", "O 1.516 -0.823 -1.614", "F 1.904 1.680 -1.243", "O -1.559 -1.974 1.941", "O -1.596 0.130 -1.959", "O 0.357 2.657 0.259", "H -1.296 0.275 -0.295", "H 1.533 -1.155 1.410", "H 0.784 -1.241 -0.877", "H 2.373 -1.269 -1.495", "H 1.666 0.160 -1.448", "H -0.259 1.907 0.503", "H -1.478 -2.646 1.248", "H -1.580 -0.802 -2.230", "H -2.485 0.439 -2.194", "H 0.793 2.931 1.083", "H 1.221 2.139 -0.547"], "the products' complex": ["O -0.915 0.588 0.827", "Si -0.751 -0.439 2.077", "O 0.320 0.183 3.131", "F -2.111 -0.494 2.928", "F 1.327 -2.444 -0.224", "O 0.840 -0.973 -2.021", "F 2.177 1.341 -1.625", "O -0.495 -1.967 1.620", "O -1.768 -0.277 -1.551", "O 0.985 2.405 0.174", "H -1.294 0.269 -0.038", "H 1.218 0.397 2.838", "H 1.123 -1.780 -1.035", "H 1.348 -0.135 -1.913", "H -0.114 -0.721 -1.934", "H 0.562 3.232 -0.107", "H 0.199 -2.173 0.943", "H -2.391 -1.022 -1.543", "H -2.175 0.395 -2.121", "H 0.247 1.797 0.440", "H 1.669 1.818 -0.867"], "saddle 3": ["O -0.230 -1.295 -1.814", "Si 0.772 0.061 -1.822", "O 1.844 0.412 -0.597", "F 1.941 -0.802 -2.699", "F 0.661 1.158 -3.031", "O -1.941 0.087 0.816", "F -2.440 -1.951 -0.963", "O -0.365 -0.510 2.805", "O 1.607 1.170 2.022", "O -0.536 0.922 -0.957", "H 0.164 -2.075 -2.236", "H 2.747 0.092 -0.745", "H -2.327 -0.728 0.435", "H -1.380 -0.186 1.615", "H -1.556 -1.667 -1.323", "H -0.710 -0.250 3.673", "H 0.376 0.123 2.610", "H 1.669 0.953 1.060", "H 1.324 2.096 2.055", "H -0.414 1.878 -0.851", "H -1.206 0.511 -0.053"], "intermediate 2": ["O 0.574 -0.741 1.423", "Si -0.995 -1.134 0.918", "O -2.265 -1.086 1.996", "F -1.258 0.516 0.564", "F -0.694 -2.796 1.253", "O 0.112 2.857 0.550", "F 2.041 0.528 -2.084", "O -1.241 -1.477 -0.713", "O 1.978 1.122 0.406", "O -0.218 0.057 -2.601", "H 1.099 -1.500 1.719", "H -2.433 -1.930 2.438", "H 0.072 3.358 1.380", "H -0.559 2.145 0.638", "H 2.066 0.903 -0.574", "H 1.012 0.295 -2.337", "H -1.153 -2.416 -0.937", "H 1.329 1.918 0.470", "H 1.453 0.340 0.832", "H -0.295 -0.422 -3.443", "H -0.623 -0.537 -1.898"], "saddle 4": ["O -0.250 1.504 0.663", "Si -1.249 0.458 1.465", "O -2.750 0.972 1.835", "F -0.549 0.528 2.925", "F -2.225 0.357 -0.642", "O 1.593 -0.058 -2.497", "F -1.080 -0.241 -2.556", "O -1.003 -1.139 1.160", "O 1.724 -1.815 1.087", "O 2.111 0.431 -0.073", "H -0.583 1.787 -0.205", "H -3.363 1.014 1.084", "H 1.860 0.657 -3.097", "H 0.609 -0.106 -2.559", "H 0.751 -1.732 1.212", "H 2.058 -0.483 0.406", "H -1.390 -1.466 0.333", "H 1.934 0.248 -1.087", "H 2.097 -1.884 1.980", "H 1.309 0.935 0.249", "H -1.603 0.032 -1.682"], "intermediate 3": ["O 1.474 -1.506 -0.537", "Si 0.376 -1.150 -1.751", "O -0.062 0.417 -2.148", "F -0.362 -2.388 -2.531", "F -0.868 -1.171 -0.586", "O -0.578 1.224 1.921", "F 1.608 -1.152 -2.931", "O -0.660 2.366 -0.357", "O 1.468 -0.300 1.901", "O -2.449 -0.508 1.513", "H 2.387 -1.601 -0.849", "H 0.468 0.801 -2.863", "H -1.993 -0.906 0.742", "H -2.518 -1.218 2.170", "H 2.311 0.173 1.978", "H 0.007 3.060 -0.472", "H -0.584 1.728 1.017", "H 1.491 -0.747 1.015", "H -0.440 1.668 -1.028", "H -1.354 0.563 1.867", "H 0.278 0.645 1.930"], "saddle 5": ["O 2.519 0.963 1.894", "Si 2.292 0.538 0.341", "O 1.033 1.080 -0.526", "F 3.517 1.359 -0.342", "F 2.750 -0.945 -0.075", "O 0.100 -0.875 -2.349", "F 0.662 -0.739 1.432", "O -0.720 -1.934 -0.082", "O -2.970 -0.651 0.261", "O -1.387 1.605 0.559", "H 1.900 0.533 2.506", "H 0.147 1.210 -0.095", "H -1.713 2.445 0.197", "H -1.292 1.767 1.513", "H -2.539 0.233 0.338", "H -0.069 -1.395 0.640", "H -0.407 -1.642 -0.996", "H -3.521 -0.602 -0.535", "H -1.640 -1.526 0.026", "H 0.508 -0.102 -1.903", "H 0.830 -1.323 -2.803"]}, "run_times": ["search by a learned potential (OrbMol-v2) plus a model of solvation, 3 runs (14 to 21 atoms): 142 to 1,389 s each on 16 vCPUs (AMD EPYC, Intel Xeon).", "convergence of saddles, with the descents to their ends, by B3LYP-D4 in C-PCM water, in PySCF, 5 runs (21 atoms): 408 to 698 s each on 8 vCPUs (AMD EPYC).", "relaxation of the lowest candidates by B3LYP-D4 in C-PCM water, in PySCF, 6 runs (21 atoms): 154 to 280 s each on 8 vCPUs (AMD EPYC).", "vibrations by B3LYP-D4 in C-PCM water, in PySCF, 11 runs (21 atoms): 295 to 552 s each on 16 vCPUs (AMD EPYC, Intel Xeon).", "def2-TZVPD single points in PySCF, in four functionals in SMD water, and in ωB97M-V also in C-PCM and a vacuum, 18 runs (2 to 21 atoms): 11 to 643 s each on 4 vCPUs (AMD EPYC, Intel Xeon).", "search by a learned potential (OrbMol-v2) plus a model of solvation, 4 runs (2 to 8 atoms): 10 to 142 s each on 4 vCPUs (AMD EPYC).", "relaxation of the lowest candidates by B3LYP-D4 in C-PCM water, in PySCF, 6 runs (2 to 14 atoms): 12 to 144 s each on 4 vCPUs (AMD EPYC).", "vibrations by B3LYP-D4 in C-PCM water, in PySCF, 6 runs (2 to 14 atoms): 7 to 233 s each on 4 vCPUs (AMD EPYC)."]}